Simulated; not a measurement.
{"formula": "Hg3CdS4", "space_group": "I-42m", "property": "relaxed structure and formation energy", "method": {"name": "r²SCAN+rVV10", "program": "dft", "known_error": "On compounds with a large volume per atom in our tests, it missed measured formation enthalpies by 0.06 eV per atom and volumes by 1.7% on average. Its competing phases and elements may have used one too. Put on one zero, their energies agreed within 0.13 meV per atom in nine of ten, but about one magnetic run in fifty ended in another state."}, "notes": ["A learned potential took the relaxation's first steps, and DFT finished it. No distortion of lower symmetry was looked for, except any that an order of spins or orbitals brings, so the crystal may be unstable against one.", "The values with spin–orbit coupling rest on a further run, with no atom moved. All the others leave it out.", "The hull is built from a list of measured and predicted phases of these elements, in the same method. Most of those were relaxed by a learned potential and then loosely by DFT, which in a few left the potential's cell as it was.", "A label such as Hg1 counts that element's sites, in the structure's order.", "The formation energy is relative to solid Hg, hcp Cd and orthorhombic S₈.", "Its two gaps alone don't show whether spin–orbit coupling has inverted the bands."], "caution": "Some of these results are doubtful; see the notes after them.", "structure": {"cell": {"a": 5.883, "c": 11.767}, "sites": [["Hg", "2a", 0, 0, 0], ["Hg", "4d", 0, 0.5, 0.25], ["Cd", "2b", 0, 0, 0.5], ["S", "8i", 0.2484, 0.2484, 0.3758]], "relaxed_in": "r²SCAN+rVV10", "before_relaxation": {"source": "a calculated one from the Alexandria database", "space_group": "I-42m", "cell": {"a": 5.983, "c": 11.946}, "sites": [["Hg", "2a", 0, 0, 0], ["Hg", "4d", 0, 0.5, 0.25], ["Cd", "2b", 0, 0, 0.5], ["S", "8i", 0.2482, 0.2482, 0.3759]]}}, "values": {"formation_energy_eV_per_atom": -0.342, "energy_above_hull_meV_per_atom": 35, "cohesive_energy_eV_per_atom": 2.33, "band_gap_eV": 0.19, "gap_is_direct": true, "least_direct_gap_eV": 0.19, "density_g_per_cm3": 6.87, "volume_Å3_per_atom": 25.45, "magnetic_order": "none", "formation_energy_with_spin_orbit_eV_per_atom": -0.351, "band_gap_with_spin_orbit_eV": 0.14, "least_direct_gap_with_spin_orbit_eV": 0.14, "dimensions_of_bonding": 3, "is_polar": false, "nearest_neighbours_Å": {"Cd–S": 2.53, "Hg–S": 2.55}, "neighbours": {"Hg1": "4 S at 2.55 Å [HgS₄ tetrahedron]", "Hg2": "4 S at 2.55 Å [HgS₄ tetrahedron]", "Cd": "4 S at 2.53 Å [CdS₄ tetrahedron]", "S": "1 Cd at 2.53 Å and 3 Hg at 2.55 Å"}, "lowest_mixture_of_other_formulas": [{"formula": "HgS", "space_group": "P3_221", "share_of_atoms": 0.75, "formation_energy_eV_per_atom": -0.242, "structure_is_from": "the Materials Project"}, {"formula": "CdS", "space_group": "P6_3mc", "share_of_atoms": 0.25, "formation_energy_eV_per_atom": -0.786, "structure_is_from": "the Materials Project"}], "energy_above_that_mixture_meV_per_atom": 35}, "notes_on_the_results": {"notes": ["With a gap as narrow as this crystal's, r²SCAN+rVV10 can put the wrong valley lowest, as it does in Ge.", "Through its 4 S, each Hg shares corners with 8 Hg (Hg–S–Hg 109°) and 4 Cd. Through its 4 S, Cd shares corners with 12 Hg.", "Another structure of this formula, one built by analogy in space group P-43m, is level with the crystal, and has nearly the same volume.", "No moments survive from a start with parallel spins.", "The band gap is direct, at Γ.", "In r²SCAN+rVV10, a gap as narrow as this crystal's is often half the real one, or less."]}, "run_times": {"relaxation_and_ground_state": ["The learned potential PET-MAD, first guess at the structure, which DFT may not use (8 atoms): 11 s on 4 vCPUs (Intel Xeon).", "r²SCAN+rVV10 single point, 5 runs (8 atoms): from 5 s (75 k-points, light settings) to 57 s (75 k-points, spin-polarised) on 4 vCPUs, summing to 89 s.", "r²SCAN+rVV10 single point (8 atoms, 256 k-points): 4 s on 16 vCPUs (AMD EPYC).", "r²SCAN+rVV10 relaxation (8 atoms, 5×5×5 k-mesh, 5 steps): 9 s on 4 vCPUs (AMD EPYC 9R05).", "r²SCAN+rVV10 single point with band energies, 2 runs (8 atoms, 147 k-points): 12 s (bands at 3 k-points) and 17 s (bands at 70 k-points) on 4 vCPUs (Intel Xeon).", "r²SCAN+rVV10+SOC single point with band energies (8 atoms, 75 k-points, bands at 7 k-points): 22 s on 4 vCPUs (Intel Xeon 6975P-C).", "r²SCAN+rVV10+SOC single point with band energies (8 atoms, 75 k-points, with a search for the band edges over many further k-points): 4 s on one H100 GPU.", "Together these used 12 vCPU-minutes and 4 s of an H100."]}}